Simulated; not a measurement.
{"formula": "Sc4AuC2P", "space_group": "P-6m2", "property": "plasma frequency and Fermi velocity", "method": {"name": "r²SCAN", "program": "The DFT code and BoltzTraP2 26.3.1", "known_error": "In our tests on 28 metals, its plasma frequencies missed the measured ones by 13% in the median and were mostly too high, most of all in the magnets Fe and FeSn, at 1.7 and 2.6 times the measured."}, "notes": ["BoltzTraP2 interpolated the bands from 840 irreducible k-points. The sums over the Fermi surface are at 300 K, without spin–orbit coupling. The plasma frequency is Drude's, unscreened. All electrons are taken to have one mean free path λ, which isn't calculated. Correlations that make electrons heavier are left out."], "structure": {"cell": {"a": 3.449, "c": 12.679}, "sites": [["Sc", "2g", 0, 0, 0.3627], ["Sc", "2h", "1/3", "2/3", 0.1705], ["Au", "1a", 0, 0, 0], ["C", "2i", "2/3", "1/3", 0.2547], ["P", "1d", "1/3", "2/3", 0.5]], "relaxed_in": "r²SCAN", "starting_structure": "a calculated one from the Open Quantum Materials Database"}, "values": {"plasma_frequency_eV": 2.63, "rms_fermi_velocity_1e5_m_per_s": 4.58, "resistivity_times_mean_free_path_1e-16_ohm_m2": 34.2, "lowest_plasma_frequency_eV": 0.48, "highest_plasma_frequency_eV": 3.21, "resistivity_times_mean_free_path_along_best_axis_1e-16_ohm_m2": 23.2, "resistivity_times_mean_free_path_along_worst_axis_1e-16_ohm_m2": 597}, "ground_state": {"method": "r²SCAN", "program": "dft", "energy_above_hull_meV_per_atom": 82, "magnetic_order": "none"}, "notes_on_the_results": {"notes": ["The plasma frequency is 3.21 eV in the ab plane and 0.48 along c, with a root mean square of 2.63. On their own k-mesh, these sums have 0.21 states per eV and atom at the Fermi level.", "The resistivity times λ is 23.2 × 10⁻¹⁶ Ω m² in the ab plane and 597 along c, with a harmonic mean of 34.2."]}, "run_times": {"this_property": ["r²SCAN single point with band energies, 2 runs (8 atoms, 432 k-points): 27 s (bands at 72 k-points) and 58 s (bands at 160 k-points) on 4 vCPUs (Intel Xeon).", "r²SCAN single point with band energies, 5 runs (8 atoms, 432 k-points): from 9 s (bands at 320 k-points) to 22 s (bands at 840 k-points) on 16 vCPUs, summing to 77 s.", "BoltzTraP2, band interpolation and Boltzmann transport, 4 runs (8 atoms, 5 bands): from 3 s (72 irreducible k-points) to 8 s (840 irreducible k-points) on 4 vCPUs (AMD EPYC), summing to 19 s.", "Together these used 27 vCPU-minutes."]}}